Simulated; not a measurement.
{"formula": "Pr3Os", "space_group": "Pnma", "property": "Mössbauer parameters", "of": {"nucleus": "189Os"}, "method": {"name": "r²SCAN", "program": "our DFT code", "known_error": "These runs use's own PAW data, which differ from the ground state's."}, "notes": ["The parameters are for atoms at rest. Velocities are for the γ ray of 36.2 keV. The coupling is eQVzz, for the ground level's tabulated quadrupole moment Q of +860 mb (Stone, IAEA, INDC(NDS)-0833, 2021).", "The isomer shift is against a source of ¹⁸⁹Ir, from the density at the nucleus by a straight line that is fitted to the measured shifts of 5 sites. So few sites, none of them in an alloy, make the known error itself unsure, and three of them are complex ions, which we calculated in salts of our own choice. We haven't compared this nucleus's calculated couplings with measured ones. Any hyperfine field from the 4f moments of Pr is left out.", "Spin–orbit coupling is left out, which can move the gradients at and beside Os. In our tests it moved some heavy elements' by next to nothing, and Bi's in Bi₂Se₃ by over half.", "The remaining notes are on the crystal's structure and ground state.", "Pr is calculated as trivalent, with its 4f electrons held in the core, so their moment and levels are left out. Its PAW file is pslibrary's, regenerated with an added f projector that was set by agreement with VASP.", "The ground state's values with spin–orbit coupling are our DFT code's without it, plus the changes that VASP finds in r²SCAN, since our DFT code can't add it with our PAW files that hold 4f electrons in the core."], "values": {"sites": {"Os": {"isomer_shift_mm_per_s": -2.26, "quadrupole_coupling_mm_per_s": 9.75, "Vzz_1e21_V_per_m2": 13.7, "asymmetry": 0.69, "Vzz_axis": "at 15° to its shortest bond (to Pr)"}}}, "structure": {"cell": {"a": 7.507, "b": 9.763, "c": 6.646}, "sites": [["Pr", "4c", 0.0482, 0.25, 0.1411], ["Pr", "8d", 0.1726, 0.0678, 0.6736], ["Os", "4c", 0.3891, 0.25, 0.9541]], "relaxed_in": "r²SCAN", "starting_structure": "a calculated one from the Materials Project"}, "ground_state": {"method": "r²SCAN", "program": "our DFT code", "energy_above_hull_meV_per_atom": 6, "magnetic_order_without_4f_moments": null}, "notes_on_the_results": {"notes": ["By Löwdin's projections in our DFT code, Os's d orbitals hold 7.24 electrons, and dxy + dx²−y² − (dxz + dyz)/2 − dz² is −0.01, with z along the axis of Vzz. These counts move charge from anions to cations, so they compare only between sites with like neighbours, and to about 0.03 electron. A positive imbalance makes Vzz more positive, but uneven p orbitals, which aren't counted, often outweigh it."]}, "run_times": {"this_property": ["Our DFT code, r²SCAN single point with electric field gradients (16 atoms, 420 k-points): 3.6 min on 4 vCPUs (Intel Xeon).", "Our DFT code, r²SCAN single point with electric field gradients on a coarser k-mesh as a check (16 atoms, 200 k-points): 30 s on 4 vCPUs (AMD EPYC).", "Our DFT code, r²SCAN single point (16 atoms, 200 k-points): 21 s on 16 vCPUs (AMD EPYC).", "Together these used 22 vCPU-minutes."]}}